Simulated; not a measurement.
{"series": "elimination from an adsorbed fragment, as the reaction changes (crystal: Si; face: (001)-2×1; cover of the other sites: none; bridging the two atoms of one dimer (Si and Si))", "what_changes": "the reaction", "about": "These values are gathered from the members' own records, and the series may have further members that aren't given here. A pair of members is compared in the methods that have both. The methods disagree on it if two put it in opposite orders, each by more than any stated margin, and it's otherwise too close to tell if one is within that margin. Signs are counted likewise. A percentage is null where the mean size is within the margin. Agreement between methods doesn't show that they're right.", "quantities": [{"quantity": "the largest rise on the whole way from the reactants to the products, any desorption included, in eV", "methods_and_checks": ["Plane-wave PAW DFT on slabs in the DFT code, with no zero-point terms. A learned potential proposed the structures, r²SCAN+rVV10 converged them, and any other method is a single point on those. This sort of step hasn't been checked against measurements. Where 17 of our saddles' energies from the gas were set against experiments, mostly for small molecules on silicon and metals, r²SCAN+rVV10 was off by 0.38 eV on average (70% of their mean size), and too low in 16. On the same structures the error was 0.30 eV (55%) in rev-vdW-DF2, 0.28 eV (51%) in RPBE. RPBE has no dispersion term, so can put a state that dispersion binds, as it does a large adsorbed molecule, far too high. The methods' agreement is therefore also counted without it."], "members": [{"member": "GeH₂* → Ge* + H₂(g)", "note": "No path was found."}, {"member": "SiHCl* → Si* + HCl(g)", "note": "Its own record lists a doubt.", "r²SCAN+rVV10": 2.54, "HSE06-D3(BJ)": 2.48, "rev-vdW-DF2": 2.2, "RPBE": 1.98}, {"member": "SiH₂* → Si* + H₂(g)", "note": "Its own record lists a doubt.", "r²SCAN+rVV10": 1.78, "HSE06-D3(BJ)": 1.72, "rev-vdW-DF2": 1.56, "RPBE": 1.59}, {"member": "SnH₂* → Sn* + H₂(g)", "note": "No path was found."}], "agreement": {"margin": 0.03, "all methods but RPBE": {"on_each_member's_sign": {"agree": 2, "disagree": 0}, "on_each_pair's_order": {"agree": 1, "disagree": 0}}, "all methods": {"on_each_member's_sign": {"agree": 2, "disagree": 0}, "on_each_pair's_order": {"agree": 1, "disagree": 0}}, "HSE06-D3(BJ) against r²SCAN+rVV10": {"on_each_member's_sign": {"agree": 2, "disagree": 0}, "on_each_pair's_order": {"agree": 1, "disagree": 0}, "mean_difference": -0.06, "mean_absolute_difference_as_percent_of_the_mean_size": 2.8, "mean_absolute_difference_in_changes_between_members_as_percent_of_their_mean_size": 0.0}, "rev-vdW-DF2 against r²SCAN+rVV10": {"on_each_member's_sign": {"agree": 2, "disagree": 0}, "on_each_pair's_order": {"agree": 1, "disagree": 0}, "mean_difference": -0.28, "mean_absolute_difference_as_percent_of_the_mean_size": 13.0, "mean_absolute_difference_in_changes_between_members_as_percent_of_their_mean_size": 15.8}, "RPBE against r²SCAN+rVV10": {"on_each_member's_sign": {"agree": 2, "disagree": 0}, "on_each_pair's_order": {"agree": 1, "disagree": 0}, "mean_difference": -0.375, "mean_absolute_difference_as_percent_of_the_mean_size": 17.4, "mean_absolute_difference_in_changes_between_members_as_percent_of_their_mean_size": 48.7}}}, {"quantity": "the reaction energy, in eV", "methods_and_checks": ["Plane-wave PAW DFT on slabs in the DFT code, with no zero-point terms. A learned potential proposed the structures, r²SCAN+rVV10 converged them, and any other method is a single point on those. This sort of step hasn't been checked against measurements. Where 17 of our saddles' energies from the gas were set against experiments, mostly for small molecules on silicon and metals, r²SCAN+rVV10 was off by 0.38 eV on average (70% of their mean size), and too low in 16. On the same structures the error was 0.30 eV (55%) in rev-vdW-DF2, 0.28 eV (51%) in RPBE. RPBE has no dispersion term, so can put a state that dispersion binds, as it does a large adsorbed molecule, far too high. The methods' agreement is therefore also counted without it."], "members": [{"member": "GeH₂* → Ge* + H₂(g)", "r²SCAN+rVV10": 1.0, "HSE06-D3(BJ)": 0.98, "rev-vdW-DF2": 0.62, "RPBE": 0.56}, {"member": "SiHCl* → Si* + HCl(g)", "note": "Its own record lists a doubt.", "r²SCAN+rVV10": 2.54, "HSE06-D3(BJ)": 2.48, "rev-vdW-DF2": 2.2, "RPBE": 1.98}, {"member": "SiH₂* → Si* + H₂(g)", "note": "Its own record lists a doubt.", "r²SCAN+rVV10": 1.74, "HSE06-D3(BJ)": 1.73, "rev-vdW-DF2": 1.4, "RPBE": 1.33}, {"member": "SnH₂* → Sn* + H₂(g)", "r²SCAN+rVV10": 0.18, "HSE06-D3(BJ)": 0.22, "rev-vdW-DF2": -0.07, "RPBE": -0.17}], "agreement": {"margin": 0.03, "all methods but RPBE": {"on_each_member's_sign": {"agree": 3, "disagree": 1}, "on_each_pair's_order": {"agree": 6, "disagree": 0}}, "all methods": {"on_each_member's_sign": {"agree": 3, "disagree": 1}, "on_each_pair's_order": {"agree": 6, "disagree": 0}}, "HSE06-D3(BJ) against r²SCAN+rVV10": {"on_each_member's_sign": {"agree": 4, "disagree": 0}, "on_each_pair's_order": {"agree": 6, "disagree": 0}, "mean_difference": -0.0125, "mean_absolute_difference_as_percent_of_the_mean_size": 2.4, "mean_absolute_difference_in_changes_between_members_as_percent_of_their_mean_size": 4.0}, "rev-vdW-DF2 against r²SCAN+rVV10": {"on_each_member's_sign": {"agree": 3, "disagree": 1}, "on_each_pair's_order": {"agree": 6, "disagree": 0}, "mean_difference": -0.328, "mean_absolute_difference_as_percent_of_the_mean_size": 24.0, "mean_absolute_difference_in_changes_between_members_as_percent_of_their_mean_size": 5.0}, "RPBE against r²SCAN+rVV10": {"on_each_member's_sign": {"agree": 3, "disagree": 1}, "on_each_pair's_order": {"agree": 6, "disagree": 0}, "mean_difference": -0.44, "mean_absolute_difference_as_percent_of_the_mean_size": 32.2, "mean_absolute_difference_in_changes_between_members_as_percent_of_their_mean_size": 8.4}}}]}